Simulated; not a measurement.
{"formula": "RbNpGeO5", "space_group": "C2/c", "property": "magnetic ground state among collinear orders", "method": {"name": "r²SCAN", "program": "dft", "known_error": "On compounds of Ce, Yb and the actinides in our tests, it told rightly whether a magnet has a net moment or is an antiferromagnet in 29 of 41, and gave moments to 30 of 43 that have no magnetic order."}, "notes": ["The moments are spins alone, and a site's is that within a sphere whose radius is about 0.4 of its atom's shortest bond.", "The values with spin–orbit coupling rest on a further run, with no atom moved and the spins started along c. All the others leave it out. A small change in an actinide's spin doesn't show that the coupling matters little.", "A partly filled 5f shell has several states in r²SCAN, and a calculation can end in one that is up to 0.1 eV per atom above the lowest, with another gap and another ranking of the magnetic orders.", "The moments on neptunium are the spins alone, without the orbital moment, which opposes the spin and is usually as large or larger. The real moments on neptunium, and their order, may be quite different, or they may vanish.", "r²SCAN puts the filled 5f levels of neptunium too high and the empty ones too low, so the real gap may be much wider than r²SCAN's, as it was by 1.5 to 2 eV in our tests of three dioxides.", "With spin–orbit coupling a gap in r²SCAN is usually too narrow, so it needn't be nearer the real one than the gap without."], "caution": "Some of these results are doubtful; see the notes after them.", "values": {"magnetic_order": "antiferromagnetic", "kind_of_order_is_decided_in_this_method": true, "net_moment_μB_per_formula_unit": 0.0, "site_moments_μB": {"Np": [1.79, -1.79]}, "with_spin_orbit": {"sizes_of_spin_moments_μB": {"Np": 1.67}}, "without_it_on_the_same_k_points": {"sizes_of_spin_moments_μB": {"Np": 1.79}}, "list_of_orders": [{"order": "the ground state's order (spins opposed in all of the Np–Np pairs at 3.96 Å and half at 6.15 Å)", "energy_meV_per_magnetic_atom": -8.7}, {"order": "spins opposed in all of the Np–Np pairs at 3.96 Å and none at 6.15 Å", "energy_meV_per_magnetic_atom": -8.2}, {"order": "spins opposed in all of the Np–Np pairs at 3.96 Å and all at 6.15 Å", "energy_meV_per_magnetic_atom": -8.0}, {"order": "spins opposed in half of the Np–Np pairs at 3.96 Å and none at 6.15 Å", "energy_meV_per_magnetic_atom": -3.4}, {"order": "parallel spins", "energy_meV_per_magnetic_atom": 0}]}, "structure": {"cell": {"a": 7.384, "b": 9.846, "c": 7.928, "beta": 115.21}, "sites": [["Rb", "4e", 0, 0.3354, 0.25], ["Np", "4a", 0, 0, 0], ["Ge", "4e", 0, 0.6908, 0.25], ["O", "4e", 0, 0.0596, 0.25], ["O", "8f", 0.0825, 0.2051, 0.6149], ["O", "8f", 0.1964, 0.4176, 0.8937]], "relaxed_in": "r²SCAN", "starting_structure": "a calculated one from the Alexandria database"}, "ground_state": {"method": "r²SCAN", "program": "dft", "energy_above_hull_meV_per_atom": 65}, "notes_on_the_results": {"notes": ["By their coarse meshes of k-points, the list's energies can be several meV off.", "Spins are opposed in all of the Np–Np pairs at 3.96 Å. The spins form alternating (1 1 −2) layers, 3.7 Å apart. The pairs that O bridges at over 140° are Np–O–Np at 3.96 Å (147°), all opposed.", "This is the lowest state found from nine collinear starts. The list's distances and energies, per Np, are from rougher runs with fewer k-points, on the structure relaxed from parallel spins. With the full k-points, and relaxed only where that promised a gain, this state lies 8.8 meV per Np below parallel spins. Relaxing this order promised next to no gain, so its structure is the one to which the parallel start relaxed. The list leaves out further states, from −2.6 up.", "The ground state's band edges weren't searched for again with spin–orbit coupling, so its gap with that may be too wide."]}}